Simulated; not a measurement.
{"formula": "YAuSnTe3", "space_group": "Cmcm", "property": "Mössbauer parameters", "of": {"nucleus": "197Au"}, "method": {"name": "r²SCAN+rVV10", "program": "dft", "known_error": "Those of linear gold(I) were 11 to 38% too small, and those of square-planar gold(III) up to 1.9 mm/s off, most of all where the measured one is near zero."}, "notes": ["Spin–orbit coupling is left out, which can move the gradients at and beside Au, Sn and Te. In our tests it moved some heavy elements' by next to nothing, and Bi's in Bi₂Se₃ by over half."], "caution": "The crystal's structure or ground state is in some doubt; see the notes after the results.", "structure": {"cell": {"a": 4.255, "b": 14.623, "c": 11.077}, "sites": [["Y", "4a", 0, 0, 0], ["Au", "4c", 0, 0.4718, 0.25], ["Sn", "4c", 0, 0.7773, 0.25], ["Te", "4c", 0, 0.0961, 0.25], ["Te", "8f", 0, 0.3517, 0.0569]], "relaxed_in": "r²SCAN+rVV10", "starting_structure": "a calculated one from the Open Quantum Materials Database"}, "values": {"sites": {"Au": {"isomer_shift_mm_per_s": null, "quadrupole_splitting_mm_per_s": 0.52, "Vzz_1e21_V_per_m2": 4.8, "asymmetry": 0.43, "Vzz_axis": "along a"}}}, "ground_state": {"method": "r²SCAN+rVV10", "program": "dft", "energy_above_hull_meV_per_atom": 67, "magnetic_order": "none"}, "notes_on_the_results": {"notes": ["The parameters are for atoms at rest. Velocities are for the γ ray of 77.3 keV. The splitting has the sign of eQVzz, for the ground level's tabulated quadrupole moment Q of +547 mb (Stone, IAEA, INDC(NDS)-0833, 2021).", "At Au the isomer shift comes out as +0.14 mm/s.", "By Löwdin's projections in the DFT code, Au's d orbitals hold 9.73 electrons, and dxy + dx²−y² − (dxz + dyz)/2 − dz² is −0.01, with z along the axis of Vzz. These counts move charge from anions to cations, so they compare only between sites with like neighbours, and to about 0.03 electron. A positive imbalance makes Vzz more positive, but uneven p orbitals, which aren't counted, often outweigh it.", "The isomer shift is against a source in Pt, from the density at the nucleus by a straight line that is fitted to the measured shifts of 12 sites. It misses those by nearly a fifth of their range, so the shift isn't given as a value.", "The remaining notes are on the crystal's structure and ground state.", "The ground state's bands, in r²SCAN+rVV10, touch or overlap only slightly, and that functional can close a real gap."]}, "run_times": {"this_property": ["r²SCAN+rVV10 single point with electric field gradients (12 atoms, 600 k-points): 85 s on 4 vCPUs (Intel Xeon).", "r²SCAN+rVV10 single point with electric field gradients on a coarser k-mesh as a check (12 atoms, 288 k-points): 76 s on 4 vCPUs (Intel Xeon).", "r²SCAN+rVV10 single point (12 atoms, 288 k-points): 22 s on 16 vCPUs (AMD EPYC).", "Together these used 17 vCPU-minutes."]}}